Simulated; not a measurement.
{"formula": "Sr2Fe2F10·H2O", "space_group": "Cmce", "property": "refractive index and optical absorption", "method": {"name": "r²SCAN+U by independent particles, moved to HSE06's gap, without excitons, local fields, phonons or spin–orbit coupling", "program": "dft", "known_error": "We have no test on magnets, and in our tests on 54 other crystals with direct gaps over 1.2 eV, it missed the refractive index measured below the gap by 3% on average."}, "notes": ["In a magnet one shift for all transitions is crude, and those within an ion's own shell, which colour many such crystals, are missing.", "The onsets share the error of HSE06's gap. In our tests on 44 magnetic insulators of 3d metals, HSE06 missed the measured gap, mostly an edge of absorption, by 0.7 eV on average, and was usually too wide.", "Coordinates of k are in the reciprocal axes of the conventional cell.", "The remaining notes are on the crystal's structure and ground state.", "In our tests on five chlorides and bromides, the gap in r²SCAN with a U was up to 1.5 eV too narrow. We have tested no fluoride, whose gap may be several eV too narrow.", "r²SCAN+U can choose the wrong magnetic order, or give one to a crystal that really has none."], "caution": "Some of these results are doubtful; see the notes after them.", "structure": {"cell": {"a": 7.859, "b": 19.789, "c": 10.789}, "sites": [["Sr", "8e", 0.25, 0.2202, 0.25], ["Sr", "8f", 0, 0.1195, 0.5466], ["Fe", "8e", 0.25, 0.0342, 0.25], ["Fe", "8f", 0, 0.1822, 0.9369], ["O", "8f", 0, 0.0824, 0.9545], ["H", "16g", 0.1024, 0.0588, 0.9246], ["F", "8f", 0, 0.029, 0.212], ["F", "8f", 0, 0.18, 0.7536], ["F", "8f", 0, 0.1992, 0.1129], ["F", "8f", 0, 0.2189, 0.3986], ["F", "16g", 0.2001, 0.1055, 0.3649], ["F", "16g", 0.2112, 0.0342, 0.6248], ["F", "16g", 0.2416, 0.1885, 0.9218]], "relaxed_in": "r²SCAN+U (U = 2.5 eV on Fe)", "starting_structure": "a measured one from the Crystallography Open Database"}, "values": {"refractive_index_at_long_wavelengths": 1.52, "electronic_permittivity": 2.32, "refractive_index_at_589_nm": 1.54, "refractive_index_at_589_nm_by_polarisation": {"along a": 1.56, "along b": 1.53, "along c": 1.53}, "birefringence_at_long_wavelengths": 0.026, "birefringence_at_589_nm": 0.028, "abbe_number": 51, "onset_of_direct_absorption_at_1_per_μm_eV": 5.32, "onset_above_band_gap_eV": 0.22, "onset_of_direct_absorption_at_10_per_μm_eV": 5.67, "direct_absorption_at_589_nm_per_μm": 0, "efficiency_of_an_ideal_solar_cell_0.5_μm_thick_by_direct_absorption_percent": 0.0}, "ground_state": {"method": "r²SCAN+U", "program": "dft", "energy_above_hull_meV_per_atom": 0, "magnetic_order": "antiferromagnetic", "kind_of_order_is_decided_in_this_method": false}, "notes_on_the_results": {"notes": ["Every transition is moved up by 1.31 eV, which makes the least direct gap 5.11 eV, as in HSE06. That is also its band gap, to within 0.02 eV.", "The transition across r²SCAN+U's least direct gap, at the zone-boundary point k = (0.5, 0.5, 0.5), is forbidden or nearly so: its Kane energy 2|p|²/m is under 0.01 eV. The first transition at that point whose mean Kane energy is 1 eV or more lies 1.39 eV higher.", "Some polarisation reaches 1 per μm at 5.26 eV, but from 5.46 to 5.61 eV none does, and only at 5.64 eV do they all. By axis, it is first reached at 5.63 eV along a, 5.33 eV along b and 5.26 eV along c. In between, the strongest absorption falls back to 0.04 per μm, at 5.58 eV.", "Up to 12 eV, the mean ε₂, smoothed by 0.1 eV, has peaks of 0.44 at 5.8 eV, 2.0 at 6.6 eV and 1.2 at 9.1 eV.", "A weaker band lies below the main absorption, and the onset at 1 per μm may be either's.", "The remaining notes are on the crystal's structure and ground state.", "The magnetic order is undecided, since the lowest states are too close to rank with confidence."]}, "run_times": {"this_property": ["HSE06 single point with band energies (68 atoms, 6 k-points, bands at 6 k-points, spin-polarised): 64 s on 32 vCPUs (AMD EPYC).", "r²SCAN+U single point with independent-particle optics (68 atoms, 48 k-points, 527 bands, k·p interpolation between the k-points, spin-polarised): 5.3 min on 16 vCPUs (AMD EPYC).", "r²SCAN+U single point with independent-particle optics (68 atoms, 48 k-points, 1 k-point for the optics, 191 empty bands, spin-polarised): 11 min on 16 vCPUs (Intel Xeon).", "Together these used 5.0 vCPU-hours."]}}